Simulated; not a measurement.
{"formula": "Sc2Pt2GeSi3", "space_group": "Cm", "property": "optical response and colour of a metal", "method": {"name": "r²SCAN", "program": "dft", "known_error": "In our tests on 21 metals, its reflectance near 633 nm missed the measured one by 4 percentage points in the median, but by 19 to 28 in copper, TiN and AuAl₂, and in an earlier test by 38 in VN."}, "notes": ["The spectrum is that of independent particles, without local fields or spin–orbit coupling. The free electrons' damping isn't calculated, but taken as 0.1 eV. The transitions between bands are smeared by 0.1 eV, and their lifetimes, which would smooth peaks and dips, are left out.", "A reflectance is a flat surface's at normal incidence, and the colour is that of its mirror reflection in daylight. They and ε are means over polarisations. The film is free-standing and has that mean ε, and the sunlight is AM1.5G. The sphere is far smaller than the wavelength, and a value for a range is a mean over photon energy.", "The lowest plasmon is taken as the first energy at which ε₁ rises through zero with an ε₂ under 2, or under 5 if that zero is sharp. The strongest peak of energy loss can lie far higher. Over 8 eV ε₁ often grazes zero, so the plasmon can be many eV wide, and another zero could have counted. Its energy hasn't been tested against measurement."], "structure": {"cell": {"a": 10.311, "b": 4.011, "c": 6.37, "beta": 97.27}, "sites": [["Sc", "2a", 0, 0, 0], ["Sc", "2a", 0.179, 0, 0.5021], ["Pt", "2a", 0.2678, 0, 0.02], ["Pt", "2a", 0.8944, 0, 0.4996], ["Ge", "2a", 0.5134, 0, 0.6985], ["Si", "2a", 0.4723, 0, 0.2972], ["Si", "2a", 0.7059, 0, 0.2088], ["Si", "2a", 0.7514, 0, 0.7936]], "relaxed_in": "r²SCAN", "starting_structure": "a calculated one from the Open Quantum Materials Database"}, "values": {"unscreened_plasma_energy_of_free_electrons_eV": 3.13, "least_unscreened_plasma_energy_over_polarisations_eV": 3.02, "polarisation_of_plasmon_and_onset": "none, as they are those of the mean ε", "lowest_plasmon_eV": 18.44, "interband_onset_eV": null, "reflectance_percent": {"450 nm": 53, "550 nm": 53, "633 nm": 53, "650 nm": 53}, "permittivity_at_633_nm": {"ε1": 6.7, "ε2": 23}, "interband_ε2": {"0.5 eV": 25, "0.75 eV": 25, "1 eV": 31, "1.25 eV": 29, "1.5 eV": 27, "2 eV": 23, "3 eV": 17, "5 eV": 11}, "colour_CIELAB": {"L*": 78, "a*": 0, "b*": 0, "C*": 0}, "sunlight_absorbed_by_an_opaque_piece_percent": 46, "daylight_through_a_10_nm_film_percent": 19, "width_of_hyperbolic_range_eV": 0.0, "absorption_of_a_small_sphere_in_water_um2_per_um3": {"400 to 700 nm": 12, "700 to 1350 nm": 4.0}, "mean_interband_ε2_from_800_to_2500_nm": 28}, "ground_state": {"method": "r²SCAN", "program": "dft", "energy_above_hull_meV_per_atom": 124, "magnetic_order": "none"}, "notes_on_the_results": {"notes": ["The free electrons' plasma energy is 3.13 eV (3.3 at 4° from c, 3.1 nearly perpendicular to the bc plane and 3.0 along b). The mean ε₁ first rises through zero at 0.49 eV, but with an ε₂ of 33 that is too damped to count as a plasmon. The lowest zero that is sharp, or has little loss, is the plasmon at 18.44 eV.", "Up to 8 eV, the mean ε₂ of the transitions between bands has a local peak of 33 at 1.1 eV. It is already over 1 at 0.3 eV, the lowest energy that is looked at, so no onset is given. A clear window, in which it stays under 1 just above the plasmon, is looked for only where the plasmon lies under 5 eV.", "At 633 nm, depending on the polarisation, the reflectance runs from 49 to 58%, a contrast of 9 points.", "The absorption of a small sphere of it in water has no strong, clear peak between 0.5 and 5 eV, but rises to 48 μm² per μm³ by 5 eV. The sphere's plasmon needs ε₁ near −3.5 and a small ε₂.", "From 2.30 eV to 4.79 eV, ε₁ is negative for one polarisation and positive for another, and that is the widest of several such stretches. But to count as hyperbolic it has to be larger in size than ε₂ in both, and no such range is 0.05 eV wide. Within that stretch it comes nearest at 4.20 eV, where ε is −1.9 + 12i along c and 1.9 + 12i perpendicular to the bc plane."]}, "run_times": {"this_property": ["r²SCAN single point with independent-particle optics (8 atoms, 576 k-points, 103 bands, k·p interpolation between the k-points): 2.9 min on 4 vCPUs (Intel Xeon)."]}}